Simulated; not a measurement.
{"formula": "Sr3Ag6Sb5", "space_group": "Pmmn", "property": "electric field gradients and quadrupole couplings", "method": {"name": "r²SCAN+rVV10", "program": "dft", "known_error": "In our tests on 74 crystals, 83 quadrupole couplings of various elements lay typically 10% from the measured ones, and within 25% four times in five, though small ones can be far off."}, "notes": ["The gradients are for atoms at rest. Vzz is the tensor's principal value of largest size. A coupling is the size of eQVzz/h, for the isotope's tabulated quadrupole moment Q (Stone, IAEA, INDC(NDS)-0833, 2021). A site's number counts its element's sites in the structure's order.", "Spin–orbit coupling is left out, which can move the gradients at and beside Sb. In our tests it moved some heavy elements' by next to nothing, and Bi's in Bi₂Se₃ by over half."], "caution": "Some of these results are doubtful; see the notes after them.", "values": {"sites": {"Sr1": {"Vzz_1e21_V_per_m2": 1.36, "asymmetry": 0.91, "isotope": "87Sr", "quadrupole_coupling_size_MHz": 10.0, "highest_NQR_line_MHz": 1.56}, "Sr2": {"Vzz_1e21_V_per_m2": 2.3, "asymmetry": 0.59, "isotope": "87Sr", "quadrupole_coupling_size_MHz": 16.9, "highest_NQR_line_MHz": 2.74}, "Ag1": {"Vzz_1e21_V_per_m2": -1.49, "asymmetry": 0.36}, "Ag2": {"Vzz_1e21_V_per_m2": 11.0, "asymmetry": 0.07}, "Ag3": {"Vzz_1e21_V_per_m2": -1.72, "asymmetry": 0.63}, "Ag4": {"Vzz_1e21_V_per_m2": -3.86, "asymmetry": 0.75}, "Sb1": {"Vzz_1e21_V_per_m2": 6.31, "asymmetry": 0.27, "Vzz_axis": "along c", "isotope": "121Sb", "quadrupole_coupling_size_MHz": 82.9, "highest_NQR_line_MHz": 24.5}, "Sb2": {"Vzz_1e21_V_per_m2": -23.4, "asymmetry": 0.68, "Vzz_axis": "at 59° to its shortest bond (to Ag)", "isotope": "121Sb", "quadrupole_coupling_size_MHz": 307, "highest_NQR_line_MHz": 85.7}, "Sb3": {"Vzz_1e21_V_per_m2": 8.28, "asymmetry": 0.01, "Vzz_axis": "towards a neighbouring Ag", "isotope": "121Sb", "quadrupole_coupling_size_MHz": 109, "highest_NQR_line_MHz": 32.6}}}, "structure": {"origin_choice": 2, "cell": {"a": 4.547, "b": 13.702, "c": 11.287}, "sites": [["Sr", "2a", 0.25, 0.25, 0.2438], ["Sr", "4e", 0.25, 0.5782, 0.2486], ["Ag", "2b", 0.25, 0.75, 0.0122], ["Ag", "2b", 0.25, 0.75, 0.4848], ["Ag", "4e", 0.25, 0.0924, 0.9928], ["Ag", "4e", 0.25, 0.5747, 0.6185], ["Sb", "2a", 0.25, 0.25, 0.8325], ["Sb", "4e", 0.25, 0.1185, 0.5196], ["Sb", "4e", 0.25, 0.585, 0.8595]], "relaxed_in": "r²SCAN+rVV10", "starting_structure": "a calculated one from the Alexandria database"}, "ground_state": {"method": "r²SCAN+rVV10", "program": "dft", "energy_above_hull_meV_per_atom": 31, "magnetic_order": "none"}, "notes_on_the_results": {"notes": ["At Sb1, a coarser mesh of k-points changes the gradient by 7%.", "By Löwdin's projections, Sb1's p orbital along the axis of Vzz holds 1.28 electrons, and the two across it 1.31 each on average; Sb2's p orbital along the axis of Vzz holds 1.41 electrons, and the two across it 1.20 each on average; Sb3's p orbital along the axis of Vzz holds 1.30 electrons, and the two across it 1.36 each on average. These counts move charge from anions to cations, so they compare only between sites with like neighbours, and to about 0.03 electron. In our tests such counts followed large changes of a gradient, but not always those of about 10%.", "At Sr1, Sr2, Ag1, Ag2, Ag3 and Ag4, a coarser mesh of k-points may change the gradient by up to a quarter, or by 0.04 × 10²¹ V/m² where it is small.", "Where the asymmetry is near 1, Vzz's sign and axis say little."]}, "run_times": {"this_property": ["r²SCAN+rVV10 single point with electric field gradients, 2 runs (28 atoms): 16 s (84 k-points) and 2.1 min (162 k-points) on 16 vCPUs.", "r²SCAN+rVV10 single point (28 atoms, 144 k-points): 2.9 min on 16 vCPUs (Intel Xeon).", "Together these used 85 vCPU-minutes."]}}